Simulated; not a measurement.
{"formula": "EuPtH6", "space_group": "R-3m", "property": "electric field gradients and quadrupole couplings", "method": {"name": "r²SCAN", "program": "dft", "known_error": "In our tests on 74 crystals, none a known magnet or with a U, 83 quadrupole couplings lay typically 10% from the measured ones, but small ones can be far off, and in four salts with nearly degenerate d orbitals Fe's Mössbauer splittings were mostly 1.6 to 3 times too large."}, "notes": ["The gradients are for atoms at rest. Vzz is the tensor's principal value of largest size. A coupling is the size of eQVzz/h, for the isotope's tabulated quadrupole moment Q (Stone, IAEA, INDC(NDS)-0833, 2021).", "Spin–orbit coupling is left out, which can move the gradients at and beside Eu and Pt. In our tests it moved some heavy elements' by next to nothing, and Bi's in Bi₂Se₃ by over half.", "We haven't compared a gradient at Eu with measurement, so the known error doesn't cover it.", "The gradients are those of the magnetic state, whose order, uneven filling of the orbitals or slight distortion can give a site a gradient or an asymmetry that the structure's symmetry forbids. Where it makes a site's atoms differ, the largest is given. An NQR line leaves out the hyperfine field of that order, which would split it.", "Our tests had no ²H.", "The remaining notes are on the crystal's structure and ground state.", "r²SCAN can make the volume of a compound of divalent Eu 5% too small.", "r²SCAN can choose the wrong magnetic order in a metal."], "caution": "Some of these results are doubtful; see the notes after them.", "structure": {"cell": {"a": 4.742, "c": 12.27}, "sites": [["Eu", "3a", 0, 0, 0], ["Pt", "3b", 0, 0, 0.5], ["H", "18h", 0.165, 0.835, 0.4255]], "relaxed_in": "r²SCAN", "starting_structure": "a guess, made by putting other elements into another crystal's structure, and relaxing or resizing it with learned potentials"}, "values": {"sites": {"Eu": {"Vzz_1e21_V_per_m2": 4.11, "asymmetry": 0.0, "Vzz_axis": "along c", "isotope": "151Eu", "quadrupole_coupling_size_MHz": 89.7, "highest_NQR_line_MHz": 26.9}, "Pt": {"Vzz_1e21_V_per_m2": null}, "H": {"Vzz_1e21_V_per_m2": 1.25, "asymmetry": 0.19, "isotope": "2H", "quadrupole_coupling_size_MHz": 0.086, "highest_NQR_line_MHz": 0.069}}}, "ground_state": {"method": "r²SCAN", "program": "dft", "energy_above_hull_meV_per_atom": 0, "magnetic_order": "ferromagnetic", "kind_of_order_is_decided_in_this_method": false}, "notes_on_the_results": {"notes": ["In 10²¹ V/m², Vzz comes out as −0.53 (asymmetry 0.00) at Pt. That isn't given as a value, since this run lacks the harder PAW data that we use for that element.", "At H, a coarser mesh of k-points may change the gradient by up to a quarter, or by 0.04 × 10²¹ V/m² where it is small.", "The remaining notes are on the crystal's structure and ground state.", "The magnetic order is undecided, since the lowest states are too close to rank with confidence.", "r²SCAN puts europium's filled 4f states too high, which often closes a gap, and then makes its magnetic order unreliable. In that functional the crystal's electrons nearly fill whole bands, so the real one may well be a semiconductor.", "Spin–orbit coupling takes the ground state's density of states at the Fermi level from 0.04 to 0.23 per eV per atom."]}, "run_times": {"this_property": ["r²SCAN single point with electric field gradients, 2 runs (8 atoms, spin-polarised): 16 s (17×17×17 k-mesh) and 19 s (2,646 k-points) on 16 vCPUs."]}}